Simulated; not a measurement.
{"formula": "Sc2Ni3Pd3", "space_group": "Pmmm", "property": "orbital make-up of the electronic states", "method": {"name": "r²SCAN, with Löwdin's projections of the states", "program": "our DFT code", "known_error": "In our tests on 61 crystals, our DFT code and VASP agreed within 0.05 eV on a centre and 1 point on a share nine times in ten, but another choice of orbitals often changes a share by 10 to 60% of itself, and typically moves a centre by 0.1 eV, or by 0.3 for an early metal's d and 0.7 for a metal's p."}, "notes": ["Our DFT code projects the states on free atoms' orbitals, made orthogonal by Löwdin's method, and our own script averages over energy, so counts and shares are approximate.", "A shell's centre is the mean energy of the middle 80% of its filled states, over all its element's atoms, and its marks are the means around their 10% and 90% points. Its count includes its share of the bonds, so a formally empty shell has one too.", "Energies are from the Fermi level, and states are counted down to −12 eV, or −17 for Sc 3d. A shell may have gaps between its marks, so its centre is a mean and needn't be a level. Weight in a distant band can pull a mark far out, and the centre too.", "Densities of states are of both spins, and are converged to about 5%, except beside narrow peaks and in dips. Those at the Fermi level are averaged over about 0.1 eV, so beside a steep edge they take in its tail.", "The rest of the states lies in shells that aren't named, such as most elements' outer s, or in no orbital, as between the atoms. Most metals' empty p shells aren't projected on, so their neighbours' counts and shares take in part of that weight.", "The d shell of Sc is wide enough to take in part of the neighbours' states, so its weight in the filled states and at the Fermi level can be too high."], "caution": "The crystal's structure or ground state is in some doubt; see the notes after the results.", "structure": {"cell": {"a": 3.863, "b": 3.869, "c": 7.553}, "sites": [["Sc", "2q", 0, 0, 0.2453], ["Ni", "1e", 0, 0.5, 0], ["Ni", "2t", 0.5, 0.5, 0.2415], ["Pd", "1b", 0.5, 0, 0], ["Pd", "1d", 0.5, 0, 0.5], ["Pd", "1g", 0, 0.5, 0.5]], "relaxed_in": "r²SCAN", "starting_structure": "a calculated one from the Alexandria database"}, "values": {"filled_shells": {"Sc 3d": {"electrons_per_atom": 1.9, "centre_eV": -2.57, "lower_mark_eV": -4.7, "upper_mark_eV": -0.5}, "Ni 3d": {"electrons_per_atom": 8.9, "centre_eV": -1.5, "lower_mark_eV": -3.1, "upper_mark_eV": -0.6}, "Pd 4d": {"electrons_per_atom": 9.3, "centre_eV": -3.38, "lower_mark_eV": -4.7, "upper_mark_eV": -1.4}}, "states_at_the_fermi_level_per_eV_per_atom": 0.78, "mean_states_per_eV_per_atom_in_ranges_from_the_fermi_level": {"−1.5 to 0 eV": 1.7, "−0.3 to 0 eV": 0.74, "0 to 0.3 eV": 0.54, "0 to 1.5 eV": 0.24}, "shares_at_the_fermi_level_percent": {"Ni 3d": 58, "Pd 4d": 17, "Sc 3d": 10, "the rest": 15}, "states_at_the_fermi_level_per_eV_per_atom_of_its_element": {"Sc 3d": 0.31, "Ni 3d": 1.2, "Pd 4d": 0.36}}, "ground_state": {"method": "r²SCAN", "program": "our DFT code", "energy_above_hull_meV_per_atom": 53, "magnetic_order": "ferromagnetic"}, "notes_on_the_results": {"notes": ["Within 1.5 eV of the Fermi level the density of states, per eV and atom and averaged over about 0.1 eV, is highest (2.79) at −1.35 eV. It stays above half of that from −2.48 to −0.53 eV, which reaches beyond those 1.5 eV. Within 1.5 eV of the Fermi level it is lowest (0.062) at +0.70 eV.", "The remaining notes are on the crystal's structure and ground state.", "DFT often gives a metal weak moments that the real one lacks, so this one's may not be real."]}, "run_times": {"this_property": ["Our DFT code, r²SCAN single point with density of states (8 atoms, 405 k-points, 2,601-point k-mesh for the density of states, spin-polarised): 51 s on 16 vCPUs (AMD EPYC)."]}}